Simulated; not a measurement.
{"subject": "Diffusion of H as an interstitial, at charge +1, along the (111) twin boundary of HfO2 (monoclinic)", "series": ["Interstitials diffusing along the (111) twin boundary of HfO2 (monoclinic), in which the moving element or its charge changes", "Diffusion of H as an interstitial, at charge +1, along grain boundaries of HfO2 (monoclinic), in which the boundary changes"], "method": "Plane-wave PAW r²SCAN, at a cutoff of 540 eV, with no spin–orbit coupling, zero-point energy, tunnelling or entropy. The periodic cell has 396 sites and one defect, 12.4 Å from its images. Its size is fixed, as are the atoms at its second boundary, 16.5 Å away on one side and 14.7 Å on the other side. The perfect crystal's cell has 240 sites, and meshes that are about as dense. A learned potential proposed the defect's forms and the hops between them, some of several atoms at once, within about 4.5 Å of the boundary. An optimiser of ours then relaxed on r²SCAN's forces the forms that might be lowest, and the forms and saddles of the lowest routes, aiming at 0.03 eV/Å, on 2 k-points and with a Gaussian smearing of 0.01 eV. Those runs had no spin. Hops in which atoms pass from site to site in a ring round the cell were left out. Each relaxed hop was traced from end to end, in steps that move no atom by more than about 0.7 Å, so a short one may have no points but its ends and its top. No frequencies were calculated. Each energy is a single point on 2 k-points, with a search for lower electronic states, extrapolated from a smearing of 0.01 eV. In the hybrids that search is the program's lighter one. The other methods are such single points on r²SCAN's deciding structures, on 2 k-points, scaled to their own volume of HfO2: HSE06 (510 eV, lengths × 1), DD-PBE0 (510 eV, lengths × 1.001) and PBEsol (510 eV, lengths × 0.9974). Lengths, charges and moments are r²SCAN's. DD-PBE0 is a dielectric-dependent hybrid, whose share of exact exchange, 0.22, is one over r²SCAN's electronic permittivity of the host. The cell's charge is fixed, on a uniform background, with no correction for its images. Levels are means over the k-points, counted from the perfect crystal's valence edge. One with little share near the defect is the host's. The cell's charge bends the bands, and so shifts them by tenths of an eV or more. A route is a chain of hops that carries H on without end, at least partly along the named direction, and its migration barrier is its highest point over that defect's lowest form. Each migration barrier counts from the lowest state in its own cell, so where the boundary binds the mover it can have a higher one than the crystal and still carry more.", "known_errors": "In random cases with a gap, a second search, twice as hard and on another potential, changed the easiest direction's value by 0.14 eV on average (10% of the mean value), and by over 0.1 eV in 2 of 12, and the other direction's by 0.05 eV on average (3% of the mean value), and by over 0.1 eV in 1 of 10. In tests, mostly of metals' grain boundaries, a new search in a cell of about twice the area changed the easiest direction's value by 0.15 eV on average (8% of the mean value), and by over 0.1 eV in 7 of 12, and the other direction's by 0.13 eV on average (6% of the mean value), and by over 0.1 eV in 3 of 11. One ordered boundary or interface at 0 K isn't a real one, which is more disordered and has many routes.", "lab_check": "This sort missed its lab check, of migration barriers in oxides. The mean error of r²SCAN was 2.69 eV for 6 measured activation energies, none in HfO₂ (75% of their size, with all of ours too low). Differences between movers in one oxide were off by 2.33 eV, or 166% of their measured size. A measured one can include the cost of forming the defect, which a migration barrier doesn't.", "clean_boundary": {"method": "r²SCAN", "crystal": "monoclinic", "disorientation_deg": 114.03, "energy_J_m2": 1.051, "excess_volume_A": 0.11, "work_of_separation_J_m2": 1.89, "roomiest_hole_radius_A": 2.18, "roomiest_hole_radius_in_the_bulk_A": 2.03, "repeat_in_coincidence_cells": 1, "found_by": "A search of 1,242 trials on interatomic potentials, ranked by the learned PET-MAD, varied the grains' slide, the boundary's number of atoms and its repeat, at the crystal's composition. r²SCAN relaxed the lowest candidates, and this is the lowest of those that ended soundly, or the simplest that ties with it.", "electron's_potential_in_the_upper_grain_over_the_lower_eV": -0.22}, "gap_of_the_perfect_crystal_eV": {"r²SCAN": 4.59, "HSE06": 5.68, "DD-PBE0": 6.15, "PBEsol": 4.0}, "doubts": ["Some of these results are doubtful; see the notes after them."], "in_the_perfect_crystal": [{"defect": "H as an interstitial", "searched": {"PET-MAD": {"starts": 88, "forms": 6, "paths": 72}, "r²SCAN": {"forms": 5, "paths": 2}}, "forms": [{"form": "A", "H": {"neighbours_A": {"O": [0.98]}, "next_atom_beyond_those_A": 1.94, "Voronoi_volume_A3": 8.5, "Bader_charge_e": 0.59}, "levels": {"r²SCAN": {"highest_filled": {"eV": 0.03, "share_near_the_defect": 0.03}, "lowest_empty": {"eV": 4.73, "share_near_the_defect": 0.13}}, "HSE06": {"highest_filled": {"eV": 0.04, "share_near_the_defect": 0.03}, "lowest_empty": {"eV": 5.85, "share_near_the_defect": 0.13}}}, "over_the_lowest_form_eV": {"r²SCAN": 0.0}}, {"form": "B", "H": {"neighbours_A": {"O": [0.97]}, "next_atom_beyond_those_A": 2.08, "Voronoi_volume_A3": 8.5, "Bader_charge_e": 0.59}, "levels": {"r²SCAN": {"highest_filled": {"eV": 0.03, "share_near_the_defect": 0.03}, "lowest_empty": {"eV": 4.74, "share_near_the_defect": 0.09}}}, "over_the_lowest_form_eV": {"r²SCAN": 0.07}}], "main_hops": [{"hop": 1, "between_forms": ["A", "B"], "atoms_that_move_A": [["H", 2.07]], "H_at_the_top": {"neighbours_A": {"O": [1.19, 1.25]}, "next_atom_beyond_those_A": 2.12, "Voronoi_volume_A3": 7.7, "Bader_charge_e": 0.59}, "levels": {"r²SCAN": {"highest_filled": {"eV": 0.03, "share_near_the_defect": 0.05}, "lowest_empty": {"eV": 4.74, "share_near_the_defect": 0.13}}}, "top_over_its_two_ends_eV": {"r²SCAN": [0.41, 0.35]}, "top_over_the_lowest_form_eV": {"r²SCAN": 0.41}}, {"hop": 2, "between_forms": ["A", "B"], "atoms_that_move_A": [["H", 2.32]], "H_at_the_top": {"neighbours_A": {"O": [0.98]}, "next_atom_beyond_those_A": 1.95, "Voronoi_volume_A3": 7.6, "Bader_charge_e": 0.6}, "levels": {"r²SCAN": {"highest_filled": {"eV": 0.03, "share_near_the_defect": 0.05}, "lowest_empty": {"eV": 4.73, "share_near_the_defect": 0.18}}, "HSE06": {"highest_filled": {"eV": 0.04, "share_near_the_defect": 0.05}, "lowest_empty": {"eV": 5.85, "share_near_the_defect": 0.18}}}, "top_over_its_two_ends_eV": {"r²SCAN": [0.53, 0.46]}, "top_over_the_lowest_form_eV": {"r²SCAN": 0.53}}], "lowest_route_in_any_direction": {"hops_in_a_repeat": 4, "repeat_A": 5.29, "highest_hop": 2, "migration_barrier_eV": {"r²SCAN": 0.53, "HSE06": 0.53, "DD-PBE0": 0.53, "PBEsol": 0.51}}}], "at_the_boundary": [{"defect": "H as an interstitial", "searched": {"PET-MAD": {"starts": 248, "forms": 59, "paths": 175}, "r²SCAN": {"forms": 25, "paths": 11, "further_tops_looked_at": 9}}, "forms": [{"form": "A", "H": {"height_A": 2.19, "neighbours_A": {"O": [0.99]}, "next_atom_beyond_those_A": 1.67, "Voronoi_volume_A3": 7.7, "Bader_charge_e": 0.59}, "levels": {"r²SCAN": {"highest_filled": {"eV": 0.46, "share_near_the_defect": 0.0}, "lowest_empty": {"eV": 4.66, "share_near_the_defect": 0.02}}, "HSE06": {"highest_filled": {"eV": 0.46, "share_near_the_defect": 0.0}, "lowest_empty": {"eV": 5.78, "share_near_the_defect": 0.02}}}, "over_the_lowest_form_eV": {"r²SCAN": 0.0}}, {"form": "B", "H": {"height_A": 0.09, "neighbours_A": {"O": [0.98]}, "next_atom_beyond_those_A": 2.01, "Voronoi_volume_A3": 9.3, "Bader_charge_e": 0.58}, "levels": {"r²SCAN": {"highest_filled": {"eV": 0.46, "share_near_the_defect": 0.0}, "lowest_empty": {"eV": 4.64, "share_near_the_defect": 0.11}}}, "over_the_lowest_form_eV": {"r²SCAN": 0.11}}, {"form": "C", "H": {"height_A": 0.43, "neighbours_A": {"O": [0.97]}, "next_atom_beyond_those_A": 2.36, "Voronoi_volume_A3": 9.2, "Bader_charge_e": 0.56}, "levels": {"r²SCAN": {"highest_filled": {"eV": 0.46, "share_near_the_defect": 0.0}, "lowest_empty": {"eV": 4.65, "share_near_the_defect": 0.04}}}, "over_the_lowest_form_eV": {"r²SCAN": 0.13}}, {"form": "D", "H": {"height_A": 0.66, "neighbours_A": {"O": [0.97]}, "next_atom_beyond_those_A": 1.95, "Voronoi_volume_A3": 9.0, "Bader_charge_e": 0.6}, "levels": {"r²SCAN": {"highest_filled": {"eV": 0.47, "share_near_the_defect": 0.0}, "lowest_empty": {"eV": 4.64, "share_near_the_defect": 0.16}}}, "over_the_lowest_form_eV": {"r²SCAN": 0.2}}, {"form": "E", "H": {"height_A": 0.4, "neighbours_A": {"O": [0.98]}, "next_atom_beyond_those_A": 2.06, "Voronoi_volume_A3": 9.3, "Bader_charge_e": 0.6}, "levels": {"r²SCAN": {"highest_filled": {"eV": 0.47, "share_near_the_defect": 0.0}, "lowest_empty": {"eV": 4.64, "share_near_the_defect": 0.09}}}, "over_the_lowest_form_eV": {"r²SCAN": 0.28}}, {"form": "F", "H": {"height_A": 0.92, "neighbours_A": {"O": [1.0]}, "next_atom_beyond_those_A": 1.66, "Voronoi_volume_A3": 8.8, "Bader_charge_e": 0.6}, "levels": {"r²SCAN": {"highest_filled": {"eV": 0.47, "share_near_the_defect": 0.0}, "lowest_empty": {"eV": 4.64, "share_near_the_defect": 0.1}}}, "over_the_lowest_form_eV": {"r²SCAN": 0.45}}], "main_hops": [{"hop": 1, "between_forms": ["D", "F"], "atoms_that_move_A": [["H", 1.42]], "H_at_the_top": {"height_A": 0.71, "neighbours_A": {"O": [1.2, 1.23]}, "next_atom_beyond_those_A": 2.2, "Voronoi_volume_A3": 8.2, "Bader_charge_e": 0.6}, "levels": {"r²SCAN": {"highest_filled": {"eV": 0.47, "share_near_the_defect": 0.0}, "lowest_empty": {"eV": 4.65, "share_near_the_defect": 0.11}}}, "top_over_its_two_ends_eV": {"r²SCAN": [0.41, 0.16]}, "top_over_the_lowest_form_eV": {"r²SCAN": 0.62}}, {"hop": 2, "between_forms": ["C", "D"], "atoms_that_move_A": [["H", 1.8]], "H_at_the_top": {"height_A": 0.13, "neighbours_A": {"O": [1.21, 1.27]}, "next_atom_beyond_those_A": 2.16, "Voronoi_volume_A3": 7.9, "Bader_charge_e": 0.59}, "levels": {"r²SCAN": {"highest_filled": {"eV": 0.46, "share_near_the_defect": 0.0}, "lowest_empty": {"eV": 4.66, "share_near_the_defect": 0.1}}}, "top_over_its_two_ends_eV": {"r²SCAN": [0.56, 0.49]}, "top_over_the_lowest_form_eV": {"r²SCAN": 0.69}}, {"hop": 3, "between_forms": ["B", "C"], "atoms_that_move_A": [["H", 2.34]], "H_at_the_top": {"height_A": 0.48, "neighbours_A": {"O": [0.98]}, "next_atom_beyond_those_A": 1.96, "Voronoi_volume_A3": 7.4, "Bader_charge_e": 0.58}, "levels": {"r²SCAN": {"highest_filled": {"eV": 0.47, "share_near_the_defect": 0.0}, "lowest_empty": {"eV": 4.65, "share_near_the_defect": 0.11}}}, "top_over_its_two_ends_eV": {"r²SCAN": [0.76, 0.74]}, "top_over_the_lowest_form_eV": {"r²SCAN": 0.87}}, {"hop": 4, "between_forms": ["E", "F"], "atoms_that_move_A": [["H", 2.37]], "H_at_the_top": {"height_A": 1.12, "neighbours_A": {"O": [0.96]}, "next_atom_beyond_those_A": 2.37, "Voronoi_volume_A3": 10.2, "Bader_charge_e": 0.51}, "levels": {"r²SCAN": {"highest_filled": {"eV": 0.48, "share_near_the_defect": 0.0}, "lowest_empty": {"eV": 4.6, "share_near_the_defect": 0.47}}, "HSE06": {"highest_filled": {"eV": 0.48, "share_near_the_defect": 0.0}, "lowest_empty": {"eV": 5.71, "share_near_the_defect": 0.49}}}, "top_over_its_two_ends_eV": {"r²SCAN": [0.9, 0.72]}, "top_over_the_lowest_form_eV": {"r²SCAN": 1.18}}], "lowest_route_along_[1-10]": {"hops_in_a_repeat": 5, "repeat_A": {"[1-10]": 3.08, "normal to [1-10]": 6.74}, "highest_hop": 4, "migration_barrier_eV": {"r²SCAN": 1.18, "HSE06": 1.2, "DD-PBE0": 1.19, "PBEsol": 1.17}}, "lowest_route_along_the_normal_to_[1-10]": {"hops_in_a_repeat": 5, "repeat_A": {"[1-10]": 3.08, "normal to [1-10]": 6.74}, "highest_hop": 4, "migration_barrier_eV": {"r²SCAN": 1.18, "HSE06": 1.2, "DD-PBE0": 1.19, "PBEsol": 1.17}}}], "result": {"in the perfect crystal": {"migration_barrier_eV": {"r²SCAN": 0.53, "HSE06": 0.53, "DD-PBE0": 0.53, "PBEsol": 0.51}}, "along [1-10]": {"migration_barrier_eV": {"r²SCAN": 1.18, "HSE06": 1.2, "DD-PBE0": 1.19, "PBEsol": 1.17}}, "along the normal to [1-10]": {"migration_barrier_eV": {"r²SCAN": 1.18, "HSE06": 1.2, "DD-PBE0": 1.19, "PBEsol": 1.17}}, "easiest_direction_less_the_perfect_crystal_eV": {"r²SCAN": 0.65, "HSE06": 0.67, "DD-PBE0": 0.66, "PBEsol": 0.66}, "agreement": "The methods agree on the sign. In r²SCAN, HSE06, DD-PBE0 and PBEsol the migration barrier is higher along the boundary. They span 0.02 eV, or 3% of the largest. A charged cell gives no segregation energy, so this doesn't say whether the boundary carries more or less than the crystal. A barrier can be higher only because the defect is bound.", "log10_rates": {"about": "The common logarithm of (kT/h) exp(−E/kT), per second, with that migration barrier as E. The prefactor is assumed, and entropies and correlation are left out, so it may be off by a few powers of ten. It's for a defect that is already there.", "at_400_C": {"easiest direction": {"r²SCAN": 4.3, "HSE06": 4.2, "DD-PBE0": 4.2, "PBEsol": 4.4, "spread": 0.2}, "perfect crystal": {"r²SCAN": 9.2, "HSE06": 9.2, "DD-PBE0": 9.2, "PBEsol": 9.3, "spread": 0.1}}, "at_1000_C": {"easiest direction": {"r²SCAN": 8.8, "HSE06": 8.7, "DD-PBE0": 8.7, "PBEsol": 8.8, "spread": 0.1}, "perfect crystal": {"r²SCAN": 11.3, "HSE06": 11.3, "DD-PBE0": 11.3, "PBEsol": 11.4, "spread": 0.1}}}}, "structures": {"of": "H as an interstitial, at the boundary, relaxed in r²SCAN", "cell_A": [[11.4836, 6.7397, 0.0], [-10.3562, 6.7397, 0.0], [0.2605, 3.8348, 31.2499]], "boundary_at_z_A": 15.62, "symbols": "Hf O Hf Hf Hf O O Hf Hf Hf Hf O O O O O O O Hf O Hf Hf Hf O O Hf Hf Hf Hf O O O O O O O Hf O Hf Hf Hf O O Hf Hf Hf Hf O O O O O O O O O O O O O Hf Hf Hf Hf O O O O O O O O Hf Hf Hf Hf O O O O O O O O Hf Hf Hf Hf O O O O O O O O Hf Hf Hf Hf O O O O O O O O Hf Hf Hf O Hf O O O O O O O Hf Hf Hf Hf O O O O O O O O Hf Hf Hf Hf O O O O O O O O Hf Hf Hf Hf O O O O O O O O Hf Hf Hf Hf O O O O O O O O O O O O O O Hf Hf Hf Hf O O O O O O O O Hf Hf Hf Hf O O O O O O O O Hf Hf Hf Hf O O O O O O O O Hf Hf Hf Hf O O O O O O O O Hf Hf Hf O Hf O O O O O O O Hf Hf Hf Hf O O O O O O O O Hf Hf Hf Hf O O O O O O O O Hf Hf Hf Hf O O O O O O O O Hf Hf Hf Hf O O O O O O O O O O O O O O Hf Hf Hf Hf O O O O O O O O Hf Hf Hf Hf O O O O O O O O Hf Hf Hf Hf O O O O O O O O Hf Hf Hf Hf O O O O O O O O Hf Hf Hf O Hf O O O O O O O Hf Hf Hf Hf O O O O O O O O Hf Hf Hf Hf O O O O O O O O Hf Hf Hf Hf O O O O O O O O Hf Hf Hf Hf O O O O O O O O H", "lowest_form_A": [[3.79, 2.83, 0.18], [-1.6, 3.82, 0.24], [-0.14, 2.33, 0.31], [2.02, 6.42, 0.31], [-1.9, 5.86, 0.51], [0.1, 6.03, 0.84], [3.37, 4.89, 0.87], [5.4, 6.16, 28.51], [1.6, 5.6, 28.62], [0.35, 8.75, 28.68], [4.1, 9.41, 28.82], [-1.16, 10.01, 29.4], [-0.01, 6.81, 29.51], [4.21, 7.61, 29.58], [2.08, 9.32, 29.64], [4.9, 5.2, 30.26], [2.14, 6.07, 30.63], [7.23, 4.02, 30.65], [0.71, 9.57, 0.18], [-4.68, 10.56, 0.24], [-3.21, 9.07, 0.31], [-1.05, 13.16, 0.31], [-4.97, 12.6, 0.51], [-2.97, 12.77, 0.84], [0.3, 11.63, 0.87], [2.32, 12.9, 28.51], [-1.48, 12.34, 28.62], [-2.73, 15.49, 28.68], [1.02, 16.15, 28.82], [-4.24, 16.74, 29.4], [-3.08, 13.55, 29.51], [1.14, 14.35, 29.58], [-1.0, 16.06, 29.64], [1.83, 11.94, 30.26], [-0.93, 12.81, 30.63], [4.15, 10.76, 30.65], [7.99, 9.57, 0.18], [2.6, 10.56, 0.24], [4.07, 9.07, 0.31], [6.23, 13.16, 0.31], [2.31, 12.6, 0.51], [4.31, 12.77, 0.84], [7.58, 11.63, 0.87], [9.6, 12.9, 28.51], [5.8, 12.34, 28.62], [4.55, 15.49, 28.68], [8.3, 16.15, 28.82], [3.04, 16.74, 29.4], [4.2, 13.55, 29.51], [8.42, 14.35, 29.58], [6.28, 16.06, 29.64], [9.11, 11.94, 30.26], [6.35, 12.81, 30.63], [11.43, 10.76, 30.65], [5.38, 1.52, 1.31], [0.86, 0.89, 1.56], [0.51, 3.42, 1.89], [3.24, 2.66, 2.23], [-1.84, 5.16, 2.5], [2.0, 6.09, 2.64], [0.15, 5.14, 2.98], [3.52, 4.64, 3.08], [1.38, 1.94, 3.21], [4.77, 1.45, 3.32], [2.87, 0.48, 3.67], [6.75, 1.59, 3.87], [1.67, 3.91, 4.08], [4.51, 3.22, 4.32], [3.96, 5.69, 4.8], [-0.45, 4.98, 5.02], [1.75, 7.36, 5.28], [1.44, 1.65, 5.46], [3.73, 7.44, 5.81], [-0.15, 6.93, 5.89], [4.95, 4.25, 6.04], [1.08, 3.75, 6.13], [-0.82, 2.8, 6.5], [3.06, 3.84, 6.68], [-2.01, 6.21, 6.9], [0.83, 5.5, 7.15], [3.37, 1.24, 7.61], [3.13, 7.28, 7.86], [1.14, 2.9, 8.11], [5.02, 3.95, 8.27], [3.12, 2.99, 8.63], [6.52, 2.5, 8.72], [1.27, 6.55, 8.86], [4.67, 6.05, 8.94], [2.77, 5.1, 9.31], [-0.63, 6.14, 9.48], [4.64, 1.78, 9.75], [-2.84, 7.8, 9.97], [-0.32, 3.52, 10.46], [2.52, 2.84, 10.69], [4.74, 5.16, 10.9], [1.33, 6.26, 11.1], [-0.58, 5.3, 11.44], [2.83, 4.81, 11.54], [0.68, 2.1, 11.69], [4.05, 1.61, 11.78], [-0.87, 7.41, 12.12], [6.04, 1.61, 12.26], [0.96, 4.08, 12.56], [3.7, 3.33, 12.88], [3.34, 5.85, 13.21], [-1.21, 5.24, 13.44], [0.78, 1.83, 13.92], [1.02, 7.44, 13.92], [3.03, 7.61, 14.25], [-0.9, 7.07, 14.43], [4.37, 4.43, 14.45], [5.82, 2.94, 14.53], [0.53, 3.97, 14.62], [4.52, 6.56, 15.36], [2.34, 4.52, 15.39], [-0.42, 5.38, 15.74], [-0.69, 7.99, 16.37], [0.18, 2.96, 16.37], [4.47, 3.77, 16.5], [2.55, 7.3, 16.61], [4.56, 7.91, 17.21], [1.04, 8.54, 17.33], [2.89, 4.98, 17.42], [6.36, 4.42, 17.5], [4.82, 5.89, 17.93], [0.95, 4.96, 18.05], [5.97, 2.5, 18.36], [3.06, 3.25, 18.5], [0.6, 7.52, 19.0], [-2.2, 8.16, 19.21], [2.85, 5.89, 19.43], [6.29, 4.78, 19.68], [0.89, 5.76, 20.02], [4.75, 6.22, 20.11], [-0.38, 8.94, 20.27], [6.58, 2.67, 20.36], [1.2, 3.64, 20.7], [4.6, 2.61, 20.88], [-0.67, 6.98, 21.11], [3.78, 7.66, 21.36], [4.29, 5.19, 21.82], [1.46, 5.9, 22.06], [6.52, 3.54, 22.31], [-0.43, 9.22, 22.49], [4.54, 3.45, 22.86], [1.14, 3.94, 22.94], [3.33, 6.63, 23.08], [-0.08, 7.12, 23.16], [1.83, 8.08, 23.51], [5.23, 7.04, 23.69], [3.0, 4.67, 23.94], [0.18, 5.38, 24.19], [-2.38, 9.65, 24.65], [5.13, 3.59, 24.9], [-0.13, 7.96, 25.13], [3.26, 6.93, 25.31], [5.17, 7.91, 25.66], [1.77, 8.36, 25.76], [-0.27, 4.36, 25.91], [3.57, 4.8, 26.0], [5.47, 5.8, 26.32], [1.62, 4.69, 26.57], [3.6, 9.15, 26.79], [0.79, 9.78, 27.01], [1.42, 7.33, 27.52], [-1.5, 8.07, 27.64], [3.52, 5.59, 27.95], [6.93, 4.69, 28.08], [2.3, 8.26, 1.31], [-2.21, 7.63, 1.56], [-2.56, 10.16, 1.89], [0.17, 9.4, 2.23], [-4.92, 11.9, 2.5], [-1.08, 12.83, 2.64], [-2.93, 11.88, 2.98], [0.45, 11.38, 3.08], [-1.7, 8.67, 3.21], [1.69, 8.19, 3.32], [-0.21, 7.22, 3.66], [3.67, 8.33, 3.87], [-1.41, 10.65, 4.08], [1.44, 9.97, 4.32], [0.88, 12.43, 4.8], [-3.53, 11.72, 5.02], [-1.33, 14.1, 5.29], [-1.64, 8.39, 5.46], [0.65, 14.18, 5.81], [-3.23, 13.67, 5.89], [1.88, 10.99, 6.04], [-2.0, 10.5, 6.12], [-3.9, 9.54, 6.49], [-0.02, 10.58, 6.67], [-5.08, 12.95, 6.9], [-2.25, 12.25, 7.15], [0.3, 7.97, 7.61], [0.06, 14.03, 7.87], [-1.94, 9.65, 8.09], [1.94, 10.69, 8.27], [0.04, 9.72, 8.62], [3.45, 9.23, 8.71], [-1.8, 13.29, 8.85], [1.59, 12.79, 8.95], [-0.32, 11.83, 9.31], [-3.7, 12.88, 9.49], [1.57, 8.51, 9.74], [-5.91, 14.54, 9.96], [-3.38, 10.27, 10.44], [-0.54, 9.58, 10.67], [1.66, 11.89, 10.9], [-1.74, 13.01, 11.1], [-3.64, 12.04, 11.43], [-0.26, 11.53, 11.52], [-2.4, 8.85, 11.68], [0.98, 8.34, 11.77], [-3.96, 14.14, 12.12], [2.97, 8.33, 12.26], [-2.11, 10.84, 12.54], [0.62, 10.06, 12.86], [0.27, 12.59, 13.19], [-4.25, 11.98, 13.45], [-2.25, 8.6, 13.89], [-2.05, 14.17, 13.93], [-0.05, 14.21, 14.3], [-3.97, 13.82, 14.45], [1.28, 11.13, 14.46], [2.73, 9.65, 14.53], [-2.64, 10.67, 14.58], [1.45, 13.23, 15.37], [-0.74, 11.27, 15.38], [-3.52, 12.12, 15.75], [-3.76, 14.74, 16.38], [-2.81, 9.72, 16.43], [1.4, 10.48, 16.5], [-0.52, 14.11, 16.53], [1.5, 14.64, 17.2], [-2.04, 15.3, 17.33], [-0.2, 11.68, 17.41], [3.28, 11.16, 17.5], [1.73, 12.62, 17.92], [-2.13, 11.74, 18.05], [2.89, 9.23, 18.36], [-0.03, 9.97, 18.49], [-2.47, 14.28, 19.0], [-5.27, 14.91, 19.22], [-0.23, 12.62, 19.42], [3.2, 11.52, 19.68], [-2.18, 12.5, 20.02], [1.66, 12.95, 20.11], [-3.46, 15.69, 20.27], [3.5, 9.4, 20.36], [-1.87, 10.38, 20.7], [1.52, 9.35, 20.87], [-3.74, 13.73, 21.1], [0.7, 14.4, 21.35], [1.21, 11.93, 21.81], [-1.61, 12.64, 22.06], [3.44, 10.28, 22.31], [-3.51, 15.97, 22.49], [1.47, 10.19, 22.86], [-1.93, 10.68, 22.93], [0.25, 13.37, 23.08], [-3.15, 13.86, 23.16], [-1.25, 14.82, 23.51], [2.15, 13.78, 23.69], [-0.07, 11.41, 23.94], [-2.89, 12.12, 24.19], [-5.46, 16.39, 24.65], [2.06, 10.33, 24.9], [-3.2, 14.7, 25.12], [0.19, 13.67, 25.3], [2.09, 14.64, 25.66], [-1.3, 15.1, 25.76], [-3.35, 11.1, 25.91], [0.5, 11.54, 26.0], [2.39, 12.54, 26.32], [-1.46, 11.43, 26.57], [0.52, 15.89, 26.79], [-2.28, 16.52, 27.01], [-1.66, 14.07, 27.51], [-4.57, 14.81, 27.64], [0.45, 12.33, 27.95], [3.86, 11.43, 28.08], [9.58, 8.26, 1.31], [5.07, 7.63, 1.56], [4.72, 10.16, 1.89], [7.45, 9.4, 2.23], [2.36, 11.9, 2.5], [6.2, 12.83, 2.64], [4.35, 11.88, 2.98], [7.73, 11.38, 3.08], [5.58, 8.68, 3.21], [8.97, 8.19, 3.32], [7.07, 7.22, 3.67], [10.95, 8.33, 3.87], [5.87, 10.65, 4.08], [8.72, 9.96, 4.32], [8.16, 12.43, 4.8], [3.76, 11.72, 5.02], [5.95, 14.1, 5.28], [5.64, 8.39, 5.46], [7.93, 14.18, 5.81], [4.05, 13.68, 5.9], [9.16, 10.99, 6.04], [5.28, 10.5, 6.12], [3.38, 9.54, 6.5], [7.26, 10.58, 6.67], [2.19, 12.95, 6.91], [5.03, 12.25, 7.15], [7.58, 7.98, 7.61], [7.34, 14.02, 7.86], [5.34, 9.65, 8.1], [9.22, 10.69, 8.28], [7.32, 9.73, 8.62], [10.73, 9.24, 8.73], [5.47, 13.3, 8.86], [8.87, 12.79, 8.94], [6.96, 11.84, 9.31], [3.57, 12.88, 9.49], [8.85, 8.51, 9.75], [1.35, 14.53, 9.99], [3.89, 10.26, 10.44], [6.73, 9.58, 10.68], [8.93, 11.91, 10.9], [5.53, 13.01, 11.1], [3.63, 12.03, 11.43], [7.02, 11.55, 11.52], [4.87, 8.84, 11.68], [8.23, 8.34, 11.76], [3.32, 14.14, 12.14], [10.22, 8.4, 12.31], [5.16, 10.83, 12.54], [7.91, 10.09, 12.86], [7.48, 12.61, 13.2], [3.03, 11.96, 13.45], [5.03, 8.6, 13.89], [5.22, 14.22, 13.94], [7.22, 14.4, 14.26], [3.31, 13.8, 14.45], [8.45, 11.26, 14.46], [9.98, 9.69, 14.42], [4.61, 10.66, 14.58], [8.71, 13.3, 15.34], [6.51, 11.26, 15.39], [3.78, 12.12, 15.76], [3.49, 14.76, 16.38], [4.46, 9.72, 16.42], [8.7, 10.5, 16.46], [6.76, 14.08, 16.59], [8.77, 14.65, 17.2], [5.24, 15.3, 17.33], [7.07, 11.71, 17.42], [10.55, 11.16, 17.49], [9.01, 12.62, 17.91], [5.15, 11.73, 18.06], [10.18, 9.24, 18.35], [7.26, 9.99, 18.49], [4.8, 14.28, 18.99], [2.0, 14.91, 19.2], [7.05, 12.63, 19.42], [10.48, 11.52, 19.67], [5.09, 12.51, 20.02], [8.94, 12.95, 20.11], [3.83, 15.68, 20.27], [10.78, 9.41, 20.35], [5.41, 10.39, 20.69], [8.8, 9.35, 20.87], [3.54, 13.72, 21.1], [7.98, 14.4, 21.36], [8.49, 11.93, 21.82], [5.67, 12.64, 22.06], [10.72, 10.28, 22.31], [3.77, 15.97, 22.49], [8.75, 10.19, 22.86], [5.34, 10.68, 22.94], [7.53, 13.37, 23.08], [4.13, 13.86, 23.16], [6.03, 14.82, 23.51], [9.43, 13.78, 23.69], [7.21, 11.41, 23.94], [4.39, 12.12, 24.19], [1.82, 16.39, 24.65], [9.34, 10.33, 24.9], [4.08, 14.7, 25.13], [7.47, 13.67, 25.31], [9.37, 14.64, 25.66], [5.98, 15.1, 25.76], [3.93, 11.1, 25.91], [7.78, 11.54, 26.0], [9.67, 12.53, 26.32], [5.82, 11.43, 26.57], [7.8, 15.89, 26.79], [5.0, 16.52, 27.01], [5.62, 14.07, 27.52], [2.71, 14.81, 27.64], [7.73, 12.33, 27.95], [11.14, 11.43, 28.08], [-1.53, 2.86, 13.44]], "top_of_the_easiest_route_A": [[3.79, 2.83, 0.18], [-1.6, 3.82, 0.24], [-0.14, 2.33, 0.31], [2.02, 6.42, 0.31], [-1.9, 5.86, 0.51], [0.1, 6.03, 0.84], [3.37, 4.89, 0.87], [5.4, 6.16, 28.51], [1.6, 5.6, 28.62], [0.35, 8.75, 28.68], [4.1, 9.41, 28.82], [-1.16, 10.01, 29.4], [-0.01, 6.81, 29.51], [4.21, 7.61, 29.58], [2.08, 9.32, 29.64], [4.9, 5.2, 30.26], [2.14, 6.07, 30.63], [7.23, 4.02, 30.65], [0.71, 9.57, 0.18], [-4.68, 10.56, 0.24], [-3.21, 9.07, 0.31], [-1.05, 13.16, 0.31], [-4.97, 12.6, 0.51], [-2.97, 12.77, 0.84], [0.3, 11.63, 0.87], [2.32, 12.9, 28.51], [-1.48, 12.34, 28.62], [-2.73, 15.49, 28.68], [1.02, 16.15, 28.82], [-4.24, 16.74, 29.4], [-3.08, 13.55, 29.51], [1.14, 14.35, 29.58], [-1.0, 16.06, 29.64], [1.83, 11.94, 30.26], [-0.93, 12.81, 30.63], [4.15, 10.76, 30.65], [7.99, 9.57, 0.18], [2.6, 10.56, 0.24], [4.07, 9.07, 0.31], [6.23, 13.16, 0.31], [2.31, 12.6, 0.51], [4.31, 12.77, 0.84], [7.58, 11.63, 0.87], [9.6, 12.9, 28.51], [5.8, 12.34, 28.62], [4.55, 15.49, 28.68], [8.3, 16.15, 28.82], [3.04, 16.74, 29.4], [4.2, 13.55, 29.51], [8.42, 14.35, 29.58], [6.28, 16.06, 29.64], [9.11, 11.94, 30.26], [6.35, 12.81, 30.63], [11.43, 10.76, 30.65], [5.38, 1.52, 1.31], [0.86, 0.89, 1.56], [0.51, 3.42, 1.89], [3.24, 2.65, 2.22], [-1.84, 5.16, 2.5], [2.0, 6.08, 2.64], [0.15, 5.14, 2.98], [3.52, 4.64, 3.07], [1.38, 1.93, 3.21], [4.77, 1.44, 3.32], [2.87, 0.48, 3.66], [6.75, 1.58, 3.86], [1.67, 3.9, 4.08], [4.52, 3.22, 4.32], [3.96, 5.68, 4.8], [-0.44, 4.97, 5.02], [1.75, 7.35, 5.28], [1.44, 1.64, 5.45], [3.74, 7.43, 5.8], [-0.14, 6.92, 5.89], [4.96, 4.24, 6.03], [1.09, 3.74, 6.12], [-0.81, 2.79, 6.49], [3.07, 3.82, 6.67], [-2.0, 6.19, 6.9], [0.84, 5.5, 7.14], [3.37, 1.22, 7.61], [3.14, 7.26, 7.86], [1.14, 2.9, 8.09], [5.03, 3.93, 8.27], [3.12, 2.97, 8.62], [6.53, 2.48, 8.72], [1.28, 6.54, 8.85], [4.68, 6.03, 8.94], [2.77, 5.08, 9.31], [-0.62, 6.12, 9.48], [4.66, 1.75, 9.74], [-2.82, 7.78, 9.97], [-0.3, 3.51, 10.43], [2.54, 2.82, 10.68], [4.74, 5.13, 10.9], [1.34, 6.25, 11.09], [-0.56, 5.28, 11.43], [2.83, 4.79, 11.54], [0.68, 2.1, 11.65], [4.07, 1.58, 11.76], [-0.87, 7.38, 12.13], [6.06, 1.59, 12.26], [0.97, 4.09, 12.54], [3.69, 3.29, 12.87], [3.35, 5.82, 13.2], [-1.17, 5.19, 13.44], [0.85, 1.86, 13.82], [1.04, 7.41, 13.9], [3.03, 7.6, 14.24], [-0.88, 7.04, 14.4], [4.32, 4.39, 14.46], [5.79, 2.88, 14.57], [0.46, 3.86, 14.59], [4.5, 6.54, 15.35], [2.33, 4.48, 15.4], [-0.43, 5.32, 15.75], [-0.64, 7.98, 16.34], [0.33, 2.84, 16.47], [4.53, 3.84, 16.53], [2.55, 7.3, 16.63], [4.52, 7.93, 17.21], [1.08, 8.56, 17.35], [2.88, 4.99, 17.4], [6.38, 4.51, 17.51], [4.82, 5.93, 17.94], [0.94, 4.98, 18.05], [6.0, 2.61, 18.42], [3.05, 3.25, 18.48], [0.6, 7.54, 19.0], [-2.19, 8.17, 19.2], [2.84, 5.89, 19.43], [6.29, 4.84, 19.71], [0.89, 5.76, 20.02], [4.74, 6.25, 20.12], [-0.39, 8.94, 20.28], [6.6, 2.7, 20.4], [1.2, 3.66, 20.71], [4.59, 2.62, 20.87], [-0.67, 6.98, 21.1], [3.77, 7.69, 21.37], [4.28, 5.2, 21.82], [1.46, 5.91, 22.07], [6.52, 3.56, 22.33], [-0.44, 9.23, 22.5], [4.53, 3.46, 22.86], [1.14, 3.96, 22.94], [3.32, 6.64, 23.09], [-0.08, 7.13, 23.16], [1.82, 8.1, 23.51], [5.22, 7.05, 23.7], [3.0, 4.68, 23.94], [0.18, 5.39, 24.19], [-2.39, 9.66, 24.65], [5.13, 3.6, 24.9], [-0.13, 7.97, 25.13], [3.26, 6.93, 25.31], [5.16, 7.92, 25.66], [1.77, 8.37, 25.76], [-0.28, 4.36, 25.91], [3.57, 4.81, 26.0], [5.46, 5.8, 26.32], [1.62, 4.69, 26.58], [3.59, 9.15, 26.79], [0.79, 9.78, 27.02], [1.42, 7.33, 27.51], [-1.5, 8.08, 27.64], [3.52, 5.59, 27.95], [6.93, 4.7, 28.08], [2.31, 8.26, 1.31], [-2.21, 7.63, 1.56], [-2.56, 10.16, 1.89], [0.17, 9.39, 2.22], [-4.92, 11.9, 2.5], [-1.07, 12.82, 2.64], [-2.93, 11.88, 2.98], [0.45, 11.38, 3.07], [-1.7, 8.67, 3.21], [1.7, 8.18, 3.32], [-0.2, 7.22, 3.66], [3.67, 8.32, 3.86], [-1.4, 10.64, 4.08], [1.44, 9.96, 4.32], [0.88, 12.42, 4.8], [-3.52, 11.71, 5.02], [-1.32, 14.09, 5.28], [-1.64, 8.38, 5.46], [0.66, 14.17, 5.8], [-3.22, 13.66, 5.89], [1.88, 10.98, 6.03], [-1.99, 10.49, 6.12], [-3.89, 9.53, 6.49], [-0.01, 10.57, 6.67], [-5.08, 12.93, 6.9], [-2.24, 12.24, 7.15], [0.3, 7.96, 7.61], [0.06, 14.0, 7.85], [-1.93, 9.64, 8.1], [1.95, 10.67, 8.27], [0.05, 9.72, 8.63], [3.46, 9.22, 8.71], [-1.8, 13.28, 8.86], [1.6, 12.77, 8.94], [-0.31, 11.82, 9.32], [-3.69, 12.85, 9.49], [1.58, 8.49, 9.74], [-5.9, 14.52, 9.96], [-3.37, 10.25, 10.44], [-0.53, 9.57, 10.69], [1.66, 11.87, 10.9], [-1.74, 12.99, 11.11], [-3.64, 12.01, 11.44], [-0.24, 11.54, 11.55], [-2.38, 8.83, 11.68], [0.99, 8.32, 11.76], [-3.96, 14.11, 12.13], [2.98, 8.31, 12.25], [-2.11, 10.82, 12.55], [0.61, 10.03, 12.88], [0.31, 12.58, 13.23], [-4.25, 11.92, 13.47], [-2.24, 8.58, 13.89], [-2.06, 14.19, 13.91], [-0.06, 14.37, 14.22], [-3.99, 13.79, 14.43], [1.25, 11.1, 14.45], [2.72, 9.63, 14.54], [-2.68, 10.64, 14.59], [1.44, 13.52, 15.46], [-0.75, 11.22, 15.39], [-3.45, 12.15, 15.76], [-3.85, 14.76, 16.35], [-2.82, 9.72, 16.46], [1.4, 10.51, 16.51], [-0.76, 14.0, 16.63], [1.03, 14.62, 17.35], [-2.2, 15.35, 17.32], [-0.23, 11.67, 17.39], [3.26, 11.19, 17.49], [1.72, 12.67, 17.91], [-2.11, 11.71, 18.11], [2.88, 9.26, 18.36], [-0.03, 9.98, 18.51], [-2.56, 14.29, 18.98], [-5.31, 14.94, 19.23], [-0.23, 12.75, 19.38], [3.19, 11.54, 19.67], [-2.18, 12.56, 20.03], [1.66, 12.98, 20.13], [-3.48, 15.72, 20.27], [3.49, 9.43, 20.36], [-1.86, 10.41, 20.71], [1.51, 9.36, 20.88], [-3.75, 13.76, 21.13], [0.7, 14.42, 21.4], [1.18, 11.93, 21.8], [-1.62, 12.66, 22.07], [3.43, 10.31, 22.31], [-3.52, 16.0, 22.5], [1.46, 10.2, 22.86], [-1.93, 10.7, 22.95], [0.24, 13.38, 23.1], [-3.16, 13.88, 23.17], [-1.26, 14.84, 23.52], [2.15, 13.77, 23.69], [-0.08, 11.42, 23.94], [-2.89, 12.14, 24.2], [-5.48, 16.4, 24.64], [2.05, 10.34, 24.9], [-3.21, 14.73, 25.13], [0.18, 13.67, 25.31], [2.09, 14.65, 25.66], [-1.31, 15.11, 25.76], [-3.35, 11.1, 25.91], [0.49, 11.55, 26.0], [2.39, 12.54, 26.32], [-1.46, 11.43, 26.58], [0.52, 15.89, 26.79], [-2.28, 16.52, 27.02], [-1.66, 14.07, 27.51], [-4.57, 14.82, 27.64], [0.44, 12.33, 27.95], [3.86, 11.44, 28.08], [9.59, 8.26, 1.31], [5.07, 7.63, 1.56], [4.72, 10.15, 1.89], [7.45, 9.39, 2.22], [2.36, 11.89, 2.5], [6.21, 12.82, 2.64], [4.35, 11.88, 2.98], [7.73, 11.38, 3.07], [5.58, 8.67, 3.21], [8.98, 8.18, 3.32], [7.08, 7.22, 3.66], [10.95, 8.32, 3.86], [5.88, 10.64, 4.08], [8.72, 9.96, 4.32], [8.16, 12.42, 4.8], [3.76, 11.71, 5.02], [5.96, 14.09, 5.28], [5.64, 8.38, 5.45], [7.94, 14.17, 5.81], [4.06, 13.66, 5.89], [9.16, 10.98, 6.03], [5.29, 10.48, 6.12], [3.39, 9.53, 6.49], [7.27, 10.56, 6.67], [2.2, 12.93, 6.9], [5.04, 12.24, 7.14], [7.58, 7.96, 7.61], [7.34, 14.01, 7.86], [5.35, 9.64, 8.09], [9.23, 10.67, 8.27], [7.33, 9.71, 8.62], [10.73, 9.22, 8.7], [5.48, 13.28, 8.85], [8.88, 12.77, 8.94], [6.98, 11.82, 9.3], [3.58, 12.85, 9.47], [8.86, 8.49, 9.74], [1.37, 14.52, 9.96], [3.9, 10.24, 10.43], [6.74, 9.56, 10.68], [8.95, 11.87, 10.89], [5.54, 12.98, 11.08], [3.64, 12.0, 11.41], [7.04, 11.53, 11.53], [4.89, 8.83, 11.68], [8.25, 8.33, 11.77], [3.32, 14.1, 12.1], [10.25, 8.33, 12.25], [5.17, 10.82, 12.53], [7.91, 10.05, 12.87], [7.57, 12.58, 13.18], [3.0, 11.92, 13.42], [5.03, 8.59, 13.89], [5.24, 14.11, 13.82], [7.23, 14.33, 14.23], [3.29, 13.79, 14.32], [8.56, 11.15, 14.44], [10.03, 9.64, 14.58], [4.61, 10.66, 14.58], [8.75, 13.28, 15.34], [6.5, 11.29, 15.37], [3.7, 12.14, 15.72], [4.0, 14.86, 16.06], [4.44, 9.75, 16.43], [8.64, 10.52, 16.49], [6.86, 14.02, 16.7], [8.91, 14.63, 17.16], [5.5, 15.4, 17.43], [7.07, 11.79, 17.36], [10.56, 11.14, 17.49], [9.06, 12.62, 17.93], [5.14, 11.78, 18.03], [10.07, 9.22, 18.36], [7.2, 10.03, 18.5], [4.76, 14.3, 18.94], [1.93, 14.95, 19.24], [7.05, 12.68, 19.42], [10.48, 11.5, 19.68], [5.09, 12.53, 20.0], [8.94, 12.96, 20.1], [3.81, 15.71, 20.24], [10.77, 9.42, 20.39], [5.39, 10.42, 20.7], [8.78, 9.35, 20.88], [3.54, 13.75, 21.08], [8.0, 14.43, 21.36], [8.48, 11.94, 21.81], [5.66, 12.67, 22.06], [10.72, 10.29, 22.32], [3.77, 15.98, 22.49], [8.73, 10.2, 22.87], [5.33, 10.71, 22.94], [7.53, 13.38, 23.08], [4.12, 13.88, 23.15], [6.03, 14.84, 23.51], [9.43, 13.78, 23.69], [7.2, 11.43, 23.94], [4.39, 12.14, 24.2], [1.81, 16.39, 24.64], [9.33, 10.34, 24.9], [4.07, 14.72, 25.12], [7.46, 13.68, 25.31], [9.37, 14.65, 25.66], [5.97, 15.11, 25.76], [3.93, 11.11, 25.91], [7.77, 11.55, 26.0], [9.67, 12.54, 26.32], [5.82, 11.42, 26.58], [7.8, 15.89, 26.79], [5.0, 16.52, 27.02], [5.62, 14.07, 27.51], [2.71, 14.82, 27.64], [7.72, 12.33, 27.95], [11.14, 11.43, 28.08], [2.22, 1.22, 16.74]]}, "notes_on_the_results": {"doubts": ["For H as an interstitial, at the boundary: the two grains differ in potential, which draws its charge to one side, and which a real boundary's space charge would partly screen."]}, "run_times": ["search for forms and paths on the learned potential PET-MAD (397 atoms): 26,995 s on 16 vCPUs (AMD EPYC 9755).", "r²SCAN relaxations of forms, paths and saddles in the DFT code, 60 runs (397 atoms): 25 to 296 s each on one H100.", "search for forms and paths on the learned potential PET-MAD, 13 runs (241 to 397 atoms): 2 to 3,423 s each on 8 vCPUs (AMD EPYC, AMD EPYC 9755, Intel Xeon).", "r²SCAN single point, with a search for lower electronic states, in the DFT code, 16 runs (240 to 397 atoms): 26 to 76 s each on one H100.", "HSE06 stresses of the perfect crystal, for its lattice, in the DFT code (12 atoms): 42 s on 16 vCPUs (AMD EPYC).", "HSE06 single point, with a search for lower electronic states, in the DFT code, 5 runs (241 to 397 atoms): 80 to 253 s each on one H100.", "r²SCAN electronic permittivity of the perfect crystal (12 atoms): 29 s on 16 vCPUs (AMD EPYC).", "DD-PBE0 stresses of the perfect crystal, for its lattice, in the DFT code (12 atoms): 34 s on 16 vCPUs (AMD EPYC).", "DD-PBE0 single point, with a search for lower electronic states, in the DFT code, 5 runs (241 to 397 atoms): 93 to 311 s each on one H100.", "PBEsol stresses of the perfect crystal, for its lattice, in the DFT code (12 atoms): 10 s on 16 vCPUs (AMD EPYC).", "PBEsol single point, with a search for lower electronic states, in the DFT code, 5 runs (241 to 397 atoms): 18 to 44 s each on one H100.", "r²SCAN band edges of the perfect crystal (12 atoms): 5 s on 16 vCPUs (AMD EPYC).", "HSE06 band edges of the perfect crystal (12 atoms): 14 s on 16 vCPUs (AMD EPYC).", "DD-PBE0 band edges of the perfect crystal (12 atoms): 16 s on 16 vCPUs (AMD EPYC).", "PBEsol band edges of the perfect crystal (12 atoms): 4 s on 16 vCPUs (AMD EPYC).", "r²SCAN relaxations of forms, paths and saddles in the DFT code, 34 runs (241 atoms): 134 to 5,924 s each on 16 vCPUs (AMD EPYC 9755, Intel Xeon 6975P-C, Intel Xeon Platinum 8375C, Intel Xeon Platinum 8488C).", "HSE06 single point, with a search for lower electronic states, in the DFT code (240 atoms): 86 s on one H200.", "DD-PBE0 single point, with a search for lower electronic states, in the DFT code (240 atoms): 99 s on one H200.", "PBEsol single point, with a search for lower electronic states, in the DFT code (240 atoms): 21 s on one H200."]}